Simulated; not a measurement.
{"formula": "TlAm2I6", "space_group": "P-31m", "property": "magnetic ordering temperature, exchange couplings and magnons", "method": {"name": "r²SCAN linear response, with a classical Monte Carlo", "program": "The DFT code and UppASD 6.0.2", "known_error": "Our tests had too few crystals with such spins to give its error, but a weak ferromagnet's temperature can be over ten times too high."}, "notes": ["These values belong to the calculated collinear order, which may well not be the real one, and another order would have others.", "The spins are turned slightly, with all the electrons free to relax, and the energy is mapped on E = −Σ J e·e over pairs of unit vectors, so a positive J favours parallel spins.", "The response is on a k-mesh of 252 points, with 102 empty bands and a smearing of 0.1 eV.", "The Curie–Weiss temperature is much rougher than an ordering temperature, and can have the wrong sign where couplings compete.", "The remaining notes are on the crystal's structure and ground state.", "Nearly all the compounds of Am from which the hull is built are copies of like elements' compounds, so a missing competing phase is likelier than usual.", "A partly filled 5f shell has several states in r²SCAN, and a calculation can end in one that is up to 0.1 eV per atom above the lowest, with another gap and another ranking of the magnetic orders. In our tests, r²SCAN's volumes for metals with moments on americium ran from 4 to 15% too large. In our tests against measurement, r²SCAN bound trivalent americium too weakly, by about 0.8 eV for each Am atom, and tetravalent by 0.4. So it can make americium divalent where it really isn't.", "The ground state's moments on americium are the spins alone, without the orbital moments that spin–orbit coupling brings. In trivalent americium, the usual kind, the orbital moment cancels the spin, so americium may really have no moment.", "DFT can miss strong correlation in the 5f bands of americium, so the real states at the Fermi level may be quite different.", "Without a U, r²SCAN+rVV10 can turn an insulating oxide or halide with moments into a metal.", "r²SCAN+rVV10 can give a metal moments that are too large, or that the real one lacks, and can choose the wrong order."], "caution": "Some of these results are doubtful; see the notes after them.", "values": {"curie_temperature_K": null}, "structure": {"cell": {"a": 8.076, "c": 7.257}, "sites": [["Tl", "1a", 0, 0, 0], ["Am", "2d", "1/3", "2/3", 0.5], ["I", "6k", 0.3598, 0, 0.2525]], "relaxed_in": "r²SCAN+rVV10", "starting_structure": "a guess, made by putting other elements into a known structure and scaling its cell"}, "ground_state": {"method": "r²SCAN+rVV10", "program": "dft", "energy_above_hull_meV_per_atom": 18, "magnetic_order": "ferromagnetic", "kind_of_order_is_decided_in_this_method": false}, "notes_on_the_results": {"notes": ["Because of the f moments of Am, none of the figures below is given as a value.", "An oxide or a halide without a gap is often a false metal, whose couplings can be far from the real crystal's.", "In this calculation it is a metal. Its spins are Am 6.49 μB, with what they induce around them. Spin–orbit coupling is left out, and the functional describes the f moments of Am badly, so what follows may be far from the truth.", "The chief couplings in meV, each with the first atom's number of such neighbours: Am–Am +6.74 (3 at 4.66 Å), +0.07 (6 at 8.08 Å), +0.04 (12 at 10.86 Å).", "All of one atom's couplings add up to: Am +21.0 meV. The model fades them out between 7 and 14 Å, and each sum is of the faded ones, though the chief couplings are given whole.", "In the model this order is stable against every small turn, so no spiral, canting or other order lies lower.", "In a classical Monte Carlo (UppASD) it orders at 41 K, against 81 K in mean field. The Curie–Weiss temperature is +81 K.", "Magnons, by UppASD's linear spin-wave theory without anisotropy: their band is 13 meV wide, and the stiffness D of ħω = Dq² is 17 meV Å², the geometric mean of three principal values that run from 3.6 to 37. That is an exchange stiffness A of 0.22 pJ/m. The higher magnons would be broadened by the electrons' spin flips.", "The remaining notes are on the crystal's structure and ground state.", "The magnetic order is undecided, since the lowest states are too close to rank with confidence.", "Spin–orbit coupling takes the ground state's density of states at the Fermi level from 0.60 to 1.27 per eV per atom. So large a change may come from a sharp peak, and is then unreliable."]}, "run_times": {"this_property": ["r²SCAN single point (9 atoms, 4×4×4 k-mesh, spin-polarised, light settings): 73 s on 4 vCPUs (Intel Xeon).", "r²SCAN single point with exchange couplings (9 atoms, 252 k-points, spin-polarised): 11 min on 16 vCPUs (Intel Xeon).", "UppASD, classical Heisenberg Monte Carlo temperature scan with the model's ground state and spin waves (2 spins and 50 couplings per cell, supercells of some thousands of spins): 25 s on 16 vCPUs (AMD EPYC).", "Together these used 3.2 vCPU-hours."]}}